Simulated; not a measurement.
{"formula": "LiZnPO4", "space_group": "Pna2_1", "property": "surface energy and band edges", "of": {"face": "(0 1 1)", "terminations": ["O, with Li at 0.24 Å and O at 0.54 Å beneath it as cut", "O, with Zn at 0.23 Å and O at 0.53 Å beneath it as cut"]}, "method": {"name": "r²SCAN on a slab", "program": "dft"}, "notes": ["The cut breaks 4.8 Li–O (1.95 to 1.96 Å) and 4.8 Zn–O (1.95 to 1.96 Å) bonds per nm², for the two new faces together.", "The slab's two sides differ, so its energy and stress are their means, and any pair of numbers is in the order of the terminations.", "The slab is bare and stoichiometric. A learned potential (PET-OMat) chose its cut.", "The remaining notes are on the crystal's structure and ground state.", "The gap in r²SCAN is typically 20 to 30% too narrow, by our tests."], "caution": "Some of these results are doubtful; see the notes after them.", "structure": {"cell": {"a": 10.007, "b": 4.96, "c": 6.652}, "sites": [["Li", "4a", 0.1546, 0.1848, 0], ["Zn", "4a", 0.1551, 0.1851, 0.5004], ["P", "4a", 0.0935, 0.6833, 0.7502], ["O", "4a", 0.0559, 0.2433, 0.2519], ["O", "4a", 0.1143, 0.3749, 0.7492], ["O", "4a", 0.1594, 0.7988, 0.5588], ["O", "4a", 0.1603, 0.8003, 0.94]], "relaxed_in": "r²SCAN", "starting_structure": "a calculated one from the Materials Project", "slab": {"atoms": 140, "thickness_A": 19.9, "surface_cell": {"a": 8.3, "b": 10.01, "gamma": 90.0}}}, "values": {"mean_surface_energy_J_per_m2": null, "ionisation_energy_eV": null, "electron_affinity_eV": null}, "ground_state": {"method": "r²SCAN", "program": "dft", "energy_above_hull_meV_per_atom": 0, "magnetic_order": "none"}, "notes_on_the_results": {"notes": ["As cut, the slab has an electric field inside, from a polar cut or from charge that passes between its sides, and it wasn't relaxed. Another termination of this face needn't have one. Such a field tilts a slab's levels, and makes its energy depend on its thickness. So its figures are unreliable, and none is given as a value."], "on_the_method": {"known_error": "None applies, since it gives no value."}}, "run_times": {"this_property": ["The learned potential PET-OMat, first guess at the structure, which DFT may not use (28 atoms): 11 s on 4 vCPUs (AMD EPYC).", "The learned potential PET-OMat, screening and relaxations of candidate slabs, 5 runs: from 2.0 min (at most 128 atoms, 1 face) to 14 min (at most 128 atoms, 12 faces) on 16 vCPUs, summing to 26 min.", "r²SCAN relaxation in a fixed cell, 4 runs (cell with vacuum): from 28 s (56 atoms, 12 k-points, 7 steps) to 74 s (140 atoms, 6 k-points, 7 steps) on 16 vCPUs (AMD EPYC), summing to 3.5 min.", "r²SCAN single point, 11 runs: from 15 s (84 atoms, 4 k-points, cell with vacuum) to 5.8 min (140 atoms, 44 k-points, cell with vacuum) on 16 vCPUs (AMD EPYC), summing to 19 min.", "r²SCAN single point, 5 runs: from 18 s (28 atoms, 40 k-points) to 29 s (28 atoms, 42 k-points) on 4 vCPUs (AMD EPYC), summing to 2.1 min.", "r²SCAN single point with band energies, 2 runs (cell with vacuum): 79 s (84 atoms, 20 k-points, bands at 29 k-points) and 2.2 min (140 atoms, 8 k-points, bands at 14 k-points) on 16 vCPUs (AMD EPYC).", "r²SCAN single point with band energies, 2 runs (28 atoms, bands at 1 k-point): 14 s (16 k-points) and 17 s (30 k-points) on 4 vCPUs (AMD EPYC).", "HSE06 single point with band energies (28 atoms, 16 k-points, bands at 1 k-point): 21 s on 16 vCPUs (AMD EPYC).", "HSE06 single point, 2 runs (cell with vacuum): 50 s (56 atoms, 6 k-points) and 78 s (84 atoms, 4 k-points) on 16 vCPUs (AMD EPYC).", "Together these used 15 vCPU-hours.", "These runs were for 4 cuts of its faces together."]}}